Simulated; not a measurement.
{"formula": "Y5Al4", "space_group": "C2/m", "property": "surface energy and work function", "of": {"face": "(0 0 1)", "terminations": ["Y, with Al at 1.54 Å beneath it as cut", "Al, with Y at 0.12 Å beneath it as cut"]}, "method": {"name": "r²SCAN on a slab", "program": "dft", "known_error": "In our r²SCAN tests on four faces of Fe and Ni, work functions were 0.25 to 1.0 eV too low, and Fe's mean surface energy matched measurement; other magnets' are untested."}, "notes": ["The slab was started in the crystal's magnetic order, and no other was tried at the face.", "The surface stress is rough: in our test on one face of a metal, it went from 0.8 to 1.9 N/m with the mesh and the thickness.", "The cut breaks 15.9 Y–Al (3.04 to 3.31 Å) and 15.9 Y–Y (3.51 to 3.78 Å) bonds per nm², for the two new faces together.", "The slab's two sides differ, so its energy and stress are their means, and any pair of numbers is in the order of the terminations.", "The slab is bare and stoichiometric. A learned potential (PET-OMat) chose its cut and starting positions, from which r²SCAN relaxed it, with its middle held. A reconstruction may have been missed, and no other thickness was tried."], "caution": "The crystal's structure or ground state is in some doubt; see the notes after the results.", "structure": {"cell": {"a": 10.913, "b": 4.598, "c": 10.236, "beta": 113.28}, "sites": [["Y", "2a", 0, 0, 0], ["Y", "4i", 0.0981, 0, 0.3927], ["Y", "4i", 0.2455, 0, 0.823], ["Al", "4i", 0.3846, 0, 0.3881], ["Al", "4i", 0.4459, 0, 0.1639]], "relaxed_in": "r²SCAN", "starting_structure": "a calculated one from the Alexandria database", "slab": {"atoms": 18, "thickness_A": 18.8, "surface_cell": {"a": 4.6, "b": 5.92, "gamma": 112.8}}}, "values": {"mean_surface_energy_J_per_m2": 1.23, "work_function_eV": [2.66, 3.38], "mean_tensile_surface_stress_averaged_over_directions_N_per_m": 0.9, "outer_atoms_move_out_from_slab_middle_A": [{"Y": -0.06}, {"Al": -0.17}]}, "ground_state": {"method": "r²SCAN", "program": "dft", "energy_above_hull_meV_per_atom": 20, "magnetic_order": "ferromagnetic"}, "notes_on_the_results": {"notes": ["Another cut of this face gives 1.22 J/m².", "The remaining notes are on the crystal's structure and ground state.", "DFT often gives a metal weak moments that the real one lacks, so this one's may not be real."]}, "run_times": {"this_property": ["The learned potential PET-OMat, first guess at the structure, which DFT may not use (9 atoms): 10 s on 4 vCPUs (AMD EPYC).", "The learned potential PET-OMat, screening and relaxations of candidate slabs, 3 runs (at most 96 atoms): from 31 s (1 face) to 4.0 min (15 faces) on 16 vCPUs (AMD EPYC), summing to 5.3 min.", "r²SCAN relaxation in a fixed cell, 4 runs (spin-polarised, cell with vacuum): from 2.9 min (18 atoms, 64 k-points, 4 steps) to 5.3 min (45 atoms, 16 k-points, 5 steps) on 16 vCPUs (Intel Xeon), summing to 18 min.", "r²SCAN single point, 8 runs (spin-polarised): from 2.1 min (9 atoms, 936 k-points) to 7.7 min (36 atoms, 60 k-points, cell with vacuum) on 16 vCPUs (Intel Xeon), summing to 36 min.", "Together these used 16 vCPU-hours.", "These runs were for 4 cuts of its faces together."]}}